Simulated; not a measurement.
{"series": "The Σ73 (1 1 12)[1-10] symmetric tilt boundary in bcc crystals", "what_changes": "the crystal", "about": "These values are gathered from the members' own records, and the series may have further members that aren't given here. A pair of members is compared in the methods that have both. The methods disagree on it if two put it in opposite orders, each by more than any stated margin, and it's otherwise too close to tell if one is within that margin. Signs are counted likewise. A percentage is null where the mean size is within the margin. Agreement between methods doesn't show that they're right.", "quantities": [{"quantity": "the boundary's energy, in J/m²", "methods_and_checks": ["DFT at 0 K in the DFT code, on the lowest form that a search with potentials found, but for any that was set aside. r²SCAN relaxed it, and PBEsol and RPBE are single points, scaled to their own bulk volumes. The parted faces keep the boundary's repeat, with no larger reconstruction, and may keep part of the boundary. This sort missed its lab check, of clean boundaries in metals. The median of three of our higher-energy boundaries stood for a polycrystal. The energies were measured hot, and ours are at 0 K. Works of separation are unchecked."], "members": [{"member": "Mo", "note": "The grains are distorted even in their middles (an atom's neighbours lie up to 0.16 Å from their places), so the two boundaries interact. ", "r²SCAN": 1.631, "PBEsol": 1.596, "RPBE": 1.465}, {"member": "Ta", "r²SCAN": 0.966, "PBEsol": 0.999, "RPBE": 0.914}, {"member": "W", "note": "The grains are distorted even in their middles (an atom's neighbours lie up to 0.13 Å from their places), so the two boundaries interact. ", "r²SCAN": 2.131, "PBEsol": 2.061, "RPBE": 1.915}], "agreement": {"margin": 0.02, "all methods": {"on_each_member's_sign": {"agree": 3, "disagree": 0}, "on_each_pair's_order": {"agree": 3, "disagree": 0}}, "PBEsol against r²SCAN": {"on_each_member's_sign": {"agree": 3, "disagree": 0}, "on_each_pair's_order": {"agree": 3, "disagree": 0}, "mean_difference": -0.024, "mean_absolute_difference_as_percent_of_the_mean_size": 2.9, "mean_absolute_difference_in_changes_between_members_as_percent_of_their_mean_size": 8.8}, "RPBE against r²SCAN": {"on_each_member's_sign": {"agree": 3, "disagree": 0}, "on_each_pair's_order": {"agree": 3, "disagree": 0}, "mean_difference": -0.145, "mean_absolute_difference_as_percent_of_the_mean_size": 9.2, "mean_absolute_difference_in_changes_between_members_as_percent_of_their_mean_size": 14.1}}}, {"quantity": "the work of separation, in J/m²", "methods_and_checks": ["DFT at 0 K in the DFT code, on the lowest form that a search with potentials found, but for any that was set aside. r²SCAN relaxed it, and PBEsol and RPBE are single points, scaled to their own bulk volumes. The parted faces keep the boundary's repeat, with no larger reconstruction, and may keep part of the boundary. This sort missed its lab check, of clean boundaries in metals. The median of three of our higher-energy boundaries stood for a polycrystal. The energies were measured hot, and ours are at 0 K. Works of separation are unchecked."], "members": [{"member": "Mo", "note": "The grains are distorted even in their middles (an atom's neighbours lie up to 0.16 Å from their places), so the two boundaries interact. ", "r²SCAN": 5.32, "PBEsol": 5.59, "RPBE": 4.59}, {"member": "Ta", "r²SCAN": 4.64, "PBEsol": 4.8, "RPBE": 3.98}, {"member": "W", "note": "The grains are distorted even in their middles (an atom's neighbours lie up to 0.13 Å from their places), so the two boundaries interact. ", "r²SCAN": 6.35, "PBEsol": 6.48, "RPBE": 5.52}], "agreement": {"margin": 0.04, "all methods": {"on_each_member's_sign": {"agree": 3, "disagree": 0}, "on_each_pair's_order": {"agree": 3, "disagree": 0}}, "PBEsol against r²SCAN": {"on_each_member's_sign": {"agree": 3, "disagree": 0}, "on_each_pair's_order": {"agree": 3, "disagree": 0}, "mean_difference": 0.187, "mean_absolute_difference_as_percent_of_the_mean_size": 3.4, "mean_absolute_difference_in_changes_between_members_as_percent_of_their_mean_size": 8.2}, "RPBE against r²SCAN": {"on_each_member's_sign": {"agree": 3, "disagree": 0}, "on_each_pair's_order": {"agree": 3, "disagree": 0}, "mean_difference": -0.74, "mean_absolute_difference_as_percent_of_the_mean_size": 13.6, "mean_absolute_difference_in_changes_between_members_as_percent_of_their_mean_size": 9.9}}}, {"quantity": "the excess volume, in Å³/Å²", "methods_and_checks": ["DFT at 0 K in the DFT code, on the lowest form that a search with potentials found, but for any that was set aside. r²SCAN relaxed it, and PBEsol and RPBE are single points, scaled to their own bulk volumes. The parted faces keep the boundary's repeat, with no larger reconstruction, and may keep part of the boundary. This sort missed its lab check, of clean boundaries in metals. The median of three of our higher-energy boundaries stood for a polycrystal. The energies were measured hot, and ours are at 0 K. Works of separation are unchecked."], "members": [{"member": "Mo", "note": "The grains are distorted even in their middles (an atom's neighbours lie up to 0.16 Å from their places), so the two boundaries interact. ", "r²SCAN": 0.15}, {"member": "Ta", "r²SCAN": 0.05}, {"member": "W", "note": "The grains are distorted even in their middles (an atom's neighbours lie up to 0.13 Å from their places), so the two boundaries interact. ", "r²SCAN": 0.22}]}]}